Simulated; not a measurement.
{"formula": "Mn2FeNi", "space_group": "P4mm", "property": "magnetic ground state among collinear orders", "method": {"name": "r²SCAN", "program": "dft", "known_error": "On metals of V to Ni other than oxides and halides in our tests, it told rightly whether a magnet has a net moment or is an antiferromagnet in 82 of 96, made strong magnets' net moments 14% too large on average, and gave moments to 13 of 22 that have no magnetic order. Its competing phases and elements may have used any of our builds. Put on one zero, their energies agreed within 0.13 meV per atom in nine of ten, but about one magnetic run in fifty ended in another state."}, "notes": ["The moments are spins alone, and a site's is that within a sphere whose radius is about 0.4 of its atom's shortest bond.", "A label such as Mn1 counts that element's sites, in the structure's order.", "r²SCAN puts the magnetic metals Cr, Fe and Co too low in energy beside many of their compounds, so one that has been made can seem unstable, most of all where that element is among its competing phases.", "Plain r²SCAN's moments in the antiferromagnetic metals that we tested were about right where the measured ones are large, but 1 to 2 μB too high where those are about 2 μB or less. Plain r²SCAN also gives moments, small or large, to many metals that have no magnetic order.", "r²SCAN's large moments on Mn made several metals' volumes over 5% too large in our tests."], "caution": "Some of these results are doubtful; see the notes after them.", "values": {"magnetic_order": "antiferromagnetic", "kind_of_order_is_decided_in_this_method": true, "net_moment_μB_per_formula_unit": 0.0, "site_moments_μB": {"Mn1": [3.7, -3.7], "Mn2": [3.46, -3.46], "Fe": [3.06, -3.06], "Ni": [0.96, -0.96]}, "list_of_orders": [{"order": "the ground state's order (spins opposed in none of the Fe–Mn2 pairs at 2.60 Å, all of the Mn1–Mn2 pairs at 2.71 Å and none of the Fe–Mn1 pairs at 3.19 Å)", "energy_meV_per_magnetic_atom": -136}, {"order": "spins opposed in none of the Fe–Mn2 pairs at 2.60 Å, all of the Mn1–Mn2 pairs at 2.71 Å and all of the Fe–Mn1 pairs at 3.19 Å", "energy_meV_per_magnetic_atom": -58}, {"order": "spins opposed in all of the Fe–Mn2 pairs at 2.60 Å, all of the Mn1–Mn2 pairs at 2.71 Å and none of the Fe–Mn1 pairs at 3.19 Å", "energy_meV_per_magnetic_atom": -31}, {"order": "parallel spins", "energy_meV_per_magnetic_atom": 0}, {"order": "Fe opposed to Mn (spins opposed in all of the Fe–Mn2 pairs at 2.60 Å, none of the Mn1–Mn2 pairs at 2.71 Å and all of the Fe–Mn1 pairs at 3.19 Å)", "energy_meV_per_magnetic_atom": 89}]}, "structure": {"cell": {"a": 2.734, "c": 6.821}, "sites": [["Mn", "1a", 0, 0, 0], ["Mn", "1b", 0.5, 0.5, 0.2782], ["Fe", "1a", 0, 0, 0.5324], ["Ni", "1b", 0.5, 0.5, 0.7553]], "relaxed_in": "r²SCAN", "starting_structure": "a calculated one from the Alexandria database"}, "ground_state": {"method": "r²SCAN", "program": "dft", "energy_above_hull_meV_per_atom": 58}, "notes_on_the_results": {"notes": ["By their coarse meshes of k-points, the list's energies can be several meV off.", "The crystal's relaxation moved far from the starting structure.", "The crystal's relaxation began in space group Pmm2 with 4 atoms in the primitive cell, and ended within 0.03 Å of the higher symmetry of space group P4mm.", "Spins are parallel out to 2.60 Å, and opposed in all of the Mn1–Mn2 pairs at 2.71 Å and in none of the Fe–Fe pairs at 2.73 Å.", "This is the lowest state found from 33 collinear starts. The list's distances and energies, per Mn or Fe or Ni atom, are from rougher runs with fewer k-points, on one structure close to the final one. With the two compared states relaxed and with the full k-points, this state lies 108 meV per Mn or Fe or Ni atom below parallel spins. The list leaves out further states, from +19.6 up."]}}